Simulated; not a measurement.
{"formula": "Sc2TlP", "space_group": "R-3m", "property": "orbital make-up of the electronic states", "method": {"name": "r²SCAN, with Löwdin's projections of the states", "program": "our DFT code", "known_error": "In our tests on 61 crystals, our DFT code and VASP agreed within 0.05 eV on a centre and 1 point on a share nine times in ten, but another choice of orbitals often changes a share by 10 to 60% of itself, and typically moves a centre by 0.1 eV, or by 0.3 for an early metal's d and 0.7 for a metal's p."}, "notes": ["Our DFT code projects the states on free atoms' orbitals, made orthogonal by Löwdin's method, and our own script averages over energy, so counts and shares are approximate.", "A shell's centre is the mean energy of the middle 80% of its filled states, over all its element's atoms, and its marks are the means around their 10% and 90% points. Its count includes its share of the bonds, so a formally empty shell has one too.", "Energies are from the Fermi level, and states are counted down to −17 eV. A shell may have gaps between its marks, so its centre is a mean and needn't be a level. Weight in a distant band can pull a mark far out, and the centre too.", "Densities of states are of both spins, and are converged to about 5%, except beside narrow peaks and in dips. Those at the Fermi level are averaged over about 0.1 eV, so beside a steep edge they take in its tail.", "The rest of the states lies in shells that aren't named, such as most elements' outer s, or in no orbital, as between the atoms. Most metals' empty p shells aren't projected on, so their neighbours' counts and shares take in part of that weight.", "The d shell of Sc is wide enough to take in part of the neighbours' states, so its weight in the filled states and at the Fermi level can be too high.", "These states are calculated without spin–orbit coupling, which would split Tl 6p."], "values": {"filled_shells": {"Sc 3d": {"electrons_per_atom": 1.8, "centre_eV": -2.2, "lower_mark_eV": null, "upper_mark_eV": -0.3}, "Tl 6s": {"electrons_per_atom": 1.5, "centre_eV": -6.49, "lower_mark_eV": -8.1, "upper_mark_eV": -4.1}, "Tl 6p": {"electrons_per_atom": 2.3, "centre_eV": -1.68, "lower_mark_eV": null, "upper_mark_eV": -0.5}, "P 3p": {"electrons_per_atom": 4.0, "centre_eV": -3.3, "lower_mark_eV": -4.5, "upper_mark_eV": -2.0}}, "states_at_the_fermi_level_per_eV_per_atom": 0.53, "mean_states_per_eV_per_atom_in_ranges_from_the_fermi_level": {"−1.5 to 0 eV": 0.56, "−0.3 to 0 eV": 0.46, "0 to 0.3 eV": 0.55, "0 to 1.5 eV": 0.61}, "shares_at_the_fermi_level_percent": {"Sc 3d": 70, "Tl 6p": 21, "P 3p": 2, "Tl 6s": 1, "the rest": 5}, "states_at_the_fermi_level_per_eV_per_atom_of_its_element": {"Sc 3d": 0.74, "Tl 6s": 0.025, "Tl 6p": 0.45, "P 3p": 0.045}}, "structure": {"cell": {"a": 3.669, "c": 22.663}, "sites": [["Sc", "6c", 0, 0, 0.232], ["Tl", "3a", 0, 0, 0], ["P", "3b", 0, 0, 0.5]], "relaxed_in": "r²SCAN", "starting_structure": "a calculated one from the Alexandria database"}, "ground_state": {"method": "r²SCAN", "program": "our DFT code", "energy_above_hull_meV_per_atom": 0, "magnetic_order": "none"}, "notes_on_the_results": {"notes": ["Part of Sc 3d lies far down, among the s bands, which pull its lower mark down to −6.9 eV, so that isn't given as a value.", "Part of Tl 6p lies far down, among the s bands, which pull its lower mark down to −6.1 eV, so that isn't given as a value.", "Within 1.5 eV of the Fermi level the density of states, per eV and atom and averaged over about 0.1 eV, is highest (1.10) at +1.35 eV. Within 1.5 eV of the Fermi level it is lowest (0.33) at −0.40 eV."]}, "run_times": {"this_property": ["Our DFT code, r²SCAN single point with density of states (4 atoms, 11×11×11 k-mesh, 21×21×21 k-mesh for the density of states): 19 s on 16 vCPUs (Intel Xeon)."]}}